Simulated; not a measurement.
{"formula": "CuAu14Sb", "space_group": "Amm2", "property": "relaxed structure and formation energy", "method": {"name": "r²SCAN", "program": "dft", "known_error": "On alloys and other crystals with few anions or none in our tests, it missed measured formation enthalpies by 0.05 eV per atom and volumes by 1.5% on average. Its competing phases and elements may have used any of our builds. Put on one zero, their energies agreed within 0.13 meV per atom in nine of ten, but about one magnetic run in fifty ended in another state."}, "notes": ["A learned potential took the relaxation's first steps, and DFT finished it. No distortion of lower symmetry was looked for, except any that an order of spins or orbitals brings, so the crystal may be unstable against one.", "The values with spin–orbit coupling rest on a further run, with no atom moved. All the others leave it out.", "The hull is built from a list of measured and predicted phases of these elements, in the same method. Most of those were relaxed by a learned potential and then loosely by DFT, which in a few left the potential's cell as it was.", "In our tests the cohesive energies of 22 transition metals missed by 0.4 eV per atom on average, and a compound carries its elements' errors in proportion.", "The states at the Fermi level are averaged over about 0.1 eV.", "A label such as Au1 counts that element's sites, in the structure's order.", "The formation energy is relative to fcc Cu, fcc Au and rhombohedral Sb.", "Our list of phases has no other structure of this formula, so none was compared."], "structure": {"cell": {"a": 9.577, "b": 5.827, "c": 10.111}, "sites": [["Cu", "2a", 0, 0, 0], ["Au", "2b", 0.5, 0, 0.162], ["Au", "2b", 0.5, 0, 0.6644], ["Au", "4c", 0.2421, 0, 0.834], ["Au", "4c", 0.2571, 0, 0.3299], ["Au", "4d", 0, 0.2464, 0.2507], ["Au", "4e", 0.5, 0.2472, 0.914], ["Au", "8f", 0.2475, 0.2456, 0.0809], ["Sb", "2a", 0, 0, 0.5009]], "relaxed_in": "r²SCAN", "before_relaxation": {"source": "a calculated one from the Alexandria database", "space_group": "Amm2", "cell": {"a": 9.598, "b": 5.726, "c": 10.662}, "sites": [["Cu", "2a", 0, 0, 0], ["Au", "2b", 0.5, 0, 0.1715], ["Au", "2b", 0.5, 0, 0.6765], ["Au", "4c", 0.2433, 0, 0.8391], ["Au", "4c", 0.2566, 0, 0.3325], ["Au", "4d", 0, 0.2482, 0.248], ["Au", "4e", 0.5, 0.2487, 0.9254], ["Au", "8f", 0.2471, 0.2474, 0.085], ["Sb", "2a", 0, 0, 0.4948]]}}, "values": {"formation_energy_eV_per_atom": 0.036, "energy_above_hull_meV_per_atom": 51, "cohesive_energy_eV_per_atom": 3.36, "band_gap_eV": 0.0, "states_at_fermi_level_per_eV_per_atom": 0.33, "unenhanced_sommerfeld_coefficient_mJ_per_K2_per_mol_of_atoms": 0.77, "density_g_per_cm3": 17.32, "volume_Å3_per_atom": 17.63, "magnetic_order": "none", "formation_energy_with_spin_orbit_eV_per_atom": 0.039, "band_gap_with_spin_orbit_eV": 0.0, "states_at_fermi_level_with_spin_orbit_per_eV_per_atom": 0.36, "dimensions_of_bonding": 3, "is_polar": true, "nearest_neighbours_Å": {"Au–Au": 2.86, "Cu–Au": 2.86, "Au–Sb": 2.91}, "neighbours": {"Cu": "10 Au at 2.86 to 2.92 Å and 2 Sb at 2.91 Å [anticuboctahedron]", "Au1 and Au6": "12 Au at 2.88 to 2.97 Å [anticuboctahedron]", "Au2": "12 Au at 2.91 to 3.01 Å [anticuboctahedron]", "Au3": "1 Cu at 2.86 Å and 11 Au at 2.88 to 3.01 Å [cuboctahedron]", "Au4": "11 Au at 2.88 to 2.96 Å and 1 Sb at 3.01 Å [cuboctahedron]", "Au5": "8 Au at 2.87 to 2.96 Å, 2 Sb at 2.91 and 2.93 Å and 2 Cu at 2.91 and 2.92 Å [anticuboctahedron]", "Au7": "10 Au at 2.86 to 2.97 Å, 1 Cu at 2.89 Å and 1 Sb at 2.91 Å [cuboctahedron]", "Sb": "10 Au (6 at 2.91, 2 at 2.93 and 2 at 3.01 Å) and 2 Cu at 2.91 Å [anticuboctahedron]"}, "lowest_mixture_of_other_formulas": [{"formula": "Au", "share_of_atoms": 0.719}, {"formula": "CuAu2", "space_group": "I4/mmm", "share_of_atoms": 0.188, "formation_energy_eV_per_atom": -0.046, "structure_is_from": "Alexandria"}, {"formula": "AuSb2", "space_group": "Pa-3", "share_of_atoms": 0.094, "formation_energy_eV_per_atom": -0.059, "structure_is_from": "the Materials Project"}], "energy_above_that_mixture_meV_per_atom": 51}, "notes_on_the_results": {"notes": ["No lower state came from starting with parallel spins."]}, "run_times": {"relaxation_and_ground_state": ["The learned potential PET-MAD, first guess at the structure, which DFT may not use (16 atoms): 15 s on 4 vCPUs (AMD EPYC).", "r²SCAN single point, 2 runs (16 atoms): 39 s (120 k-points, light settings) and 42 s (32 k-points, spin-polarised) on 4 vCPUs (Intel Xeon).", "r²SCAN single point, 3 runs (16 atoms): from 29 s (120 k-points, spin-polarised, light settings) to 49 s (768 k-points) on 16 vCPUs (Intel Xeon), summing to 1.8 min.", "r²SCAN relaxation, 2 runs (16 atoms): 14 s (128 k-points, 6 steps) and 2.1 min (768 k-points, 4 steps) on 16 vCPUs.", "r²SCAN single point with band energies (16 atoms, 180 k-points, bands at 178 k-points): 80 s on 16 vCPUs (Intel Xeon).", "r²SCAN single point with density of states (16 atoms, 75 k-points, 600-point k-mesh for the density of states): 44 s on 16 vCPUs (Intel Xeon).", "r²SCAN+SOC single point with density of states (16 atoms, 75 k-points, 600-point k-mesh for the density of states): 2.6 min on 16 vCPUs (Intel Xeon).", "Together these used 2.5 vCPU-hours."]}}